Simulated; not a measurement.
{"formula": "SrCaAs2O7", "space_group": "P-1", "property": "Seebeck coefficient against doping and temperature", "of": {"carriers": "electrons"}, "method": {"name": "Boltzmann equation at a constant relaxation time, on HSE06's bands with spin–orbit coupling, as our own script fitted them to its levels and r²SCAN's", "program": "The DFT code and BoltzTraP2 26.3.1", "known_error": "In our only tests with gaps over 1 eV in r²SCAN, on three oxides and TiCoSb, whose gaps reach 2.2 eV, it fell short of all 14 measured coefficients, typically by a third."}, "notes": ["BoltzTraP2 interpolated the bands from 198 k-points that symmetry leaves distinct, and misses further points near the edges by about 1 meV.", "Each mass is that of one parabolic band with as many electrons and the same conductivity or Seebeck coefficient.", "The values without an axis are for grains of all orientations side by side. In so low a symmetry the axes are the conductivity's principal ones, which are found anew at each doping and temperature.", "While one sign of carrier conducts, the coefficient depends on how the relaxation time changes with energy, and not on its length. The second set of values has scattering in proportion to the density of states, which in doped crystals missed measurements by more, nearly always falling short, and sometimes had the wrong sign.", "The highest power factor is sought among the dopings of 10¹⁷ to 10²¹ per cm³ that give the coefficient the carriers' own sign, and leave the Fermi level within 0.5 eV of the gap.", "Doping only moves the Fermi level in the static crystal's bands, which is crude at 10²¹ per cm³. Phonon drag and polarons are left out, and whether the crystal can be so doped or so heated isn't calculated.", "The remaining notes are on the crystal's structure and ground state.", "The gap in r²SCAN is typically 20 to 30% too narrow, by our tests."], "caution": "Some of these results are doubtful; see the notes after them.", "structure": {"cell": {"a": 5.889, "b": 7.173, "c": 7.551, "alpha": 101.58, "beta": 90.12, "gamma": 98.6}, "sites": [["Sr", "2i", 0.1839, 0.2727, 0.4383], ["Ca", "2i", 0.186, 0.1734, 0.9], ["As", "2i", 0.2939, 0.6725, 0.8793], ["As", "2i", 0.3156, 0.7773, 0.3204], ["O", "2i", 0.0965, 0.82, 0.8732], ["O", "2i", 0.1081, 0.9141, 0.3217], ["O", "2i", 0.212, 0.4489, 0.7672], ["O", "2i", 0.2567, 0.6302, 0.4643], ["O", "2i", 0.292, 0.6241, 0.1018], ["O", "2i", 0.4147, 0.1096, 0.6584], ["O", "2i", 0.4385, 0.2263, 0.1494]], "relaxed_in": "r²SCAN", "starting_structure": "a guess, made by putting other elements into another crystal's structure, and relaxing or resizing it with learned potentials"}, "values": {"net_doping_per_cm3": [1e+18, 1e+19, 1e+20, 1e+21], "seebeck_coefficient_microvolt_per_K": {"300 K": [-398, -208, -65, null], "600 K": [-487, -292, -120, null], "900 K": [-541, -344, -162, null]}, "seebeck_coefficient_with_scattering_by_density_of_states_microvolt_per_K": {"300 K": [-349, -165, -39, null], "600 K": [-438, -244, -80, null], "900 K": [-489, -293, -115, null]}, "seebeck_coefficient_by_axis_microvolt_per_K": {"best conducting": {"300 K": [-398, -207, -65, null], "600 K": [-487, -292, -120, null], "900 K": [-541, -345, -162, null]}, "second": {"300 K": [-398, -208, -65, null], "600 K": [-488, -292, -120, null], "900 K": [-541, -345, -162, null]}, "third": {"300 K": [-398, -207, -64, null], "600 K": [-487, -291, -119, null], "900 K": [-540, -343, -161, null]}}, "conductivity_over_relaxation_time_1e18_per_ohm_m_s": {"300 K": [0.058, 0.58, 5.5, null], "600 K": [0.056, 0.56, 5.4, null], "900 K": [0.054, 0.54, 5.2, null]}, "conductivity_over_relaxation_time_by_axis_1e18_per_ohm_m_s": {"best conducting": {"300 K": [0.062, 0.62, 5.8, null], "600 K": [0.06, 0.6, 5.7, null], "900 K": [0.058, 0.57, 5.5, null]}, "second": {"300 K": [0.06, 0.6, 5.7, null], "600 K": [0.058, 0.58, 5.5, null], "900 K": [0.056, 0.56, 5.4, null]}, "third": {"300 K": [0.053, 0.53, 5.0, null], "600 K": [0.051, 0.51, 4.9, null], "900 K": [0.049, 0.49, 4.7, null]}}, "fermi_level_above_the_conduction_band_bottom_eV": {"300 K": [-0.05, 0.02, 0.16, null], "600 K": [-0.16, -0.04, 0.14, null], "900 K": [-0.29, -0.11, 0.12, null]}, "conductivity_mass_in_electron_masses": {"300 K": [0.48, 0.48, 0.51, null], "600 K": [0.5, 0.5, 0.53, null], "900 K": [0.52, 0.52, 0.54, null]}, "seebeck_mass_in_electron_masses": {"300 K": [0.48, 0.48, 0.48, null], "600 K": [0.48, 0.48, 0.48, null], "900 K": [0.48, 0.48, 0.49, null]}, "highest_power_factor_over_relaxation_time_1e10_W_per_m_K2_s": {"300 K": 2.8, "600 K": 7.7, "900 K": 14}, "doping_at_that_power_factor_per_cm3": {"300 K": 3e+19, "600 K": 8e+19, "900 K": 1e+20}, "seebeck_coefficient_at_that_power_factor_microvolt_per_K": {"300 K": -137, "600 K": -134, "900 K": -138}, "gap_of_these_bands_eV": 5.7}, "ground_state": {"method": "r²SCAN", "program": "dft", "energy_above_hull_meV_per_atom": 0, "magnetic_order": "none"}, "notes_on_the_results": {"notes": ["The bands are r²SCAN's, corrected by a fit to HSE06's own levels at 37 k-points. Near the edges the fit misses a point that is left out of it by about 3 meV, on average.", "The bands have a gap of 5.70 eV, against a gap of 4.49 eV in r²SCAN with spin–orbit coupling.", "Within 0.3 eV of their bottom, the conduction bands have minima at Γ (one valley).", "A null Seebeck coefficient at one doping is where the Fermi level would lie over 0.5 eV beyond the gap, which wasn't calculated."]}, "run_times": {"this_property": ["r²SCAN+SOC single point with band energies, 6 runs (22 atoms, 36 k-points): from 22 s (bands at 7 k-points) to 57 s (bands at 53 k-points) on 16 vCPUs (Intel Xeon), summing to 4.2 min.", "Gaussian-process model of a hybrid's correction to the bands, 3 runs: 2 to 3 s each on 4 vCPUs (Intel Xeon), summing to 8 s.", "HSE06+SOC single point with band energies, 3 runs (22 atoms, 12 k-points, light settings): from 47 s (bands at 9 k-points) to 2.0 min (bands at 12 k-points) on 32 vCPUs, summing to 3.9 min.", "BoltzTraP2, band interpolation and Boltzmann transport (22 atoms, 18 bands, 198 irreducible k-points): 8 s on 4 vCPUs (Intel Xeon).", "BoltzTraP2, band interpolation and search for valleys (22 atoms, 18 bands, 198 irreducible k-points): 3 s on 4 vCPUs (Intel Xeon).", "Together these used 3.2 vCPU-hours."]}}